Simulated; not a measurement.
{"material": "amorphous Co₆₅B₂₂Zr₁₃", "nominal_atomic_percent": {"B": 22.0, "Co": 65.0, "Zr": 13.0}, "how_its_cells_were_made": "The learned potential PET-OMat-S 1.0 cooled 4 melts of about 100 atoms (starting temperature 3000 to 3300 K) at 84 to 92 K/ps, with its pressure corrected to DFT's, to 45% of their starting temperature, and then to 300 K in a few ps. VASP, in r²SCAN at one k-point, with collinear spin from a ferromagnetic start, then relaxed each glass's atoms and volume at 0 K. So fast a quench leaves more disorder than a real glass has, and the composition may really crystallise or unmix.", "cell": "Number 1 of 4. One cell's values scatter about the glass's.", "atoms_in_the_cell": {"B": 22, "Co": 64, "Zr": 13}, "structure": {"method": "A learned potential's quench, relaxed in r²SCAN by VASP.", "cubic_cell_side_angstrom": 10.303, "positions_angstrom": {"B": [[2.17, 4.56, 3.52], [8.75, 1.05, 3.7], [2.66, 5.06, 6.7], [4.85, 2.78, 7.28], [7.93, 4.06, 2.6], [1.72, 7.65, 0.54], [6.62, 10.24, 0.53], [5.7, 1.7, 8.44], [7.23, 0.7, 4.58], [4.71, 10.07, 5.89], [2.0, 1.05, 7.65], [5.09, 5.57, 2.83], [2.25, 7.96, 3.99], [4.34, 4.82, 9.71], [0.86, 2.64, 7.99], [9.04, 8.73, 8.02], [10.2, 3.06, 1.21], [6.84, 6.76, 0.5], [8.12, 0.68, 0.93], [7.17, 7.86, 3.59], [4.9, 8.35, 5.96], [3.73, 3.74, 0.69]], "Co": [[9.21, 7.11, 3.22], [9.65, 4.96, 2.04], [0.34, 7.95, 7.06], [0.21, 0.07, 8.39], [3.24, 5.97, 0.95], [0.74, 5.82, 0.07], [4.04, 0.8, 7.6], [0.22, 3.56, 9.65], [3.18, 1.55, 5.58], [3.37, 6.29, 3.49], [5.89, 1.43, 6.03], [1.05, 4.77, 7.71], [6.08, 3.74, 9.08], [8.3, 5.18, 4.32], [2.41, 2.39, 3.55], [1.9, 1.64, 9.61], [0.27, 8.25, 9.51], [2.74, 2.99, 7.45], [1.06, 1.49, 1.83], [4.86, 9.74, 1.71], [1.14, 6.54, 2.44], [7.34, 1.46, 9.49], [9.71, 6.22, 8.39], [4.43, 4.79, 7.66], [0.36, 8.51, 4.5], [9.07, 7.03, 0.75], [0.8, 1.67, 6.19], [2.3, 10.01, 0.71], [6.67, 4.51, 5.88], [7.58, 2.65, 4.46], [6.38, 9.28, 4.91], [1.66, 3.99, 1.57], [5.82, 6.61, 4.48], [5.72, 6.75, 6.92], [9.25, 2.02, 8.24], [1.63, 3.74, 5.51], [5.45, 6.41, 9.31], [3.93, 3.94, 2.57], [8.48, 9.55, 9.82], [7.19, 2.71, 7.37], [2.43, 4.23, 9.52], [2.89, 8.19, 2.1], [2.45, 10.22, 3.17], [7.43, 8.55, 1.69], [2.37, 9.58, 8.78], [9.83, 1.3, 0.09], [8.59, 2.28, 2.02], [6.0, 8.53, 10.08], [4.41, 8.53, 7.98], [4.64, 0.29, 9.85], [7.28, 6.08, 2.36], [8.58, 9.3, 3.91], [6.2, 4.11, 3.43], [0.41, 0.57, 4.14], [7.07, 0.36, 2.61], [5.6, 5.0, 0.98], [3.35, 1.78, 1.34], [5.2, 7.38, 2.0], [4.21, 8.61, 4.06], [3.77, 8.21, 10.28], [4.09, 2.59, 9.34], [3.54, 6.8, 5.91], [7.8, 7.35, 9.0], [7.24, 5.37, 7.91]], "Zr": [[8.21, 4.51, 10.26], [4.84, 1.18, 3.71], [9.26, 4.0, 6.68], [2.32, 9.37, 6.06], [4.18, 4.17, 5.12], [6.0, 2.39, 1.14], [10.22, 9.33, 1.79], [6.6, 9.69, 7.79], [9.01, 0.3, 6.17], [8.22, 7.33, 6.0], [10.22, 3.16, 3.79], [2.55, 6.75, 8.52], [0.94, 6.1, 5.15]]}}, "density": {"method": "The volume that VASP's r²SCAN gave after the learned potential's quench.", "known_error": "Against 31 measured amorphous metals it was 3% high on average, and its root-mean-square error in a change was 9%.", "g_per_cm3": 7.89}}